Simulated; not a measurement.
{"formula": "CaTiO3", "space_group": "R-3", "property": "spin–orbit splittings at the band edges", "method": {"name": "r²SCAN with spin–orbit coupling", "program": "dft", "known_error": "In our tests on 11 semiconductors with no atom heavier than tellurium, r²SCAN's split-off energies were typically 5% under the measured ones (in Carrier and Wei, arXiv:cond-mat/0403409), while its gaps are usually too narrow, and its spin splittings have had only one test against measurement (Sakano et al., arXiv:1205.3005)."}, "notes": ["The bands, and so the gap, were made self-consistent with spin–orbit coupling, with no atom moved.", "The crystal has an inversion, which with time reversal keeps every level twofold, so no band's spins are split.", "Coordinates of k are in the reciprocal axes of the conventional cell.", "The remaining notes are on the crystal's structure and ground state.", "In a wide-gap oxide of Ti, V, Nb, Ta, Mo or W, the gap in r²SCAN is typically 0 to 15% below the measured edge of absorption, by our tests."], "values": {"r²SCAN_gap_without_the_coupling_eV": 4.15, "r²SCAN_gap_with_the_coupling_eV": 4.15, "valence_top_at": "near k = (0.01, 0.39, 0.79)", "conduction_bottom_at": "zone-boundary point k = (0, 0.5, 1)", "valence_spin_splitting_meV": 0, "valence_spin_splitting_coefficient_α_eV_Å": 0, "conduction_spin_splitting_meV": 0, "conduction_spin_splitting_coefficient_α_eV_Å": 0}, "measured": ["Measured on CaTiO3 (orthorhombic perovskite, Pnma): band gap 3.5 eV.", "Measured on CaTiO3 (Pnma): band gap 3.6 eV (approximate).", "Measured on CaTiO3 (perovskite, Pnma): band gap 3.49 eV (commercial sample)."], "structure": {"cell": {"a": 5.285, "c": 15.009}, "sites": [["Ca", "6c", 0, 0, 0.1369], ["Ti", "6c", 0, 0, 0.3504], ["O", "18f", 0.0099, 0.3986, 0.9252]], "relaxed_in": "r²SCAN", "starting_structure": "a calculated one from the Materials Project"}, "ground_state": {"method": "r²SCAN", "program": "dft", "energy_above_hull_meV_per_atom": 49, "magnetic_order": "none"}, "notes_on_the_results": {"notes": ["Without the coupling, neither edge is a threefold level that lies clear of the other bands, so no split-off energy is given.", "The remaining notes are on the crystal's structure and ground state.", "The crystal lies 49 meV per atom above another structure of this formula, a measured one (COD 1567488) in space group Pnma."]}, "run_times": {"this_property": ["r²SCAN+SOC single point with band energies (10 atoms, 98 k-points, with a search for the band edges over many further k-points): 8 s on 16 vCPUs (AMD EPYC)."]}}